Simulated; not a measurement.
{"formula": "YScPt6", "space_group": "P4/mmm", "property": "Bader charges", "method": {"name": "r²SCAN, with Bader's analysis of the density", "program": "our DFT code", "known_error": "In our tests on over 100 crystals, our DFT code's and VASP's mean charges of an element differed by 0.01 e in the median, and by about 0.3 e at most, in perchlorates, where our DFT code's match a calculation with all the electrons."}, "notes": ["Sites are numbered by element in the order of the structure's list, and are given only where an element's atoms differ by 0.05 e or more.", "A Bader charge is not an oxidation state: in a salt it's usually smaller, and in an alloy it also counts how the atoms share the space.", "Our own script averages the atoms' charges, and gives any maximum of the density on a bond between two like atoms of a non-metal or metalloid to those atoms.", "Electrons between the atoms, as in an electride, count as an atom's unless the density has a maximum there.", "The values leave out spin–orbit coupling."], "structure": {"cell": {"a": 4.041, "c": 8.07}, "sites": [["Y", "1a", 0, 0, 0], ["Sc", "1b", 0, 0, 0.5], ["Pt", "1c", 0.5, 0.5, 0], ["Pt", "1d", 0.5, 0.5, 0.5], ["Pt", "4i", 0, 0.5, 0.2595]], "relaxed_in": "r²SCAN", "starting_structure": "a calculated one from the Alexandria database"}, "values": {"mean_charges_e": {"Y": 1.79, "Sc": 1.72, "Pt": -0.59}, "charges_of_unlike_sites_e": {"Pt1": -0.65, "Pt2": -0.52, "Pt3": -0.59}, "mean_basin_volumes_Å3": {"Y": 12.1, "Sc": 9.2, "Pt": 18.4}}, "ground_state": {"method": "r²SCAN", "program": "our DFT code", "energy_above_hull_meV_per_atom": 6, "magnetic_order": "none"}, "run_times": {"this_property": ["Our DFT code, r²SCAN single point with Bader charges (8 atoms, 648 k-points): 24 s on 4 vCPUs (AMD EPYC)."]}}